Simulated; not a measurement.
{"material": "amorphous SiO₂/largely crystalline HfO₂ with an oxide layer of Ce", "family": "dipole layers between amorphous silica and largely crystalline hafnia", "design": {"dopant": "Ce", "codopant": null, "share": 50}, "added_cations_1e14_per_cm2": {"Ce": 7.26}, "method": "Learned potentials made this structure. NEP89 quenched the two films, and PET-MAD relaxed them, and then, with every mass set to 25 u, melted the middle of the stack at 5000 K, held it at 3200 K for 4.5 ps, cooled it to 1400 K in 9 ps and then to 100 K, and relaxed it. r²SCAN at 500 eV (PAW, Γ point, dipole correction) then relaxed it for up to 12 steps, towards 0.12 eV/Å. Atoms tagged 0 stayed where the potentials put them, and those tagged 2 moved as one body. The undoped stacks' and crystalline oxides' values were calculated beforehand in the DFT code, with the same PAW files. A threshold shift is the vacuum step of a blank, which is the same stack with a layer of HfO₂, less this stack's.", "check_against_measurements": "This method missed its check: for six elements, differences between mean shifts were 0.32 V off, where 0.25 was allowed and predicting no change gives 0.44. That supports a large change's direction, and not its size. The other quantities are unchecked. No measured shift was compared for Ce.", "limits": "There is no silicon channel, gate metal or fixed charge, and the layer was put at the interface by hand. The potentials have no explicit long-range electrostatics. PET-MAD's energies favour large dipoles more than r²SCAN's do, so it probably exaggerates differences between layers. The slab's free faces can set its gap. The melt's height is fixed by an assumed volume for each oxide, which the added thickness mostly repeats.", "note": "This is one small glass. Its step scatters from glass to glass by 0.6 to 1.2 V, depending on the layer, so only the mean of many is a prediction. A state's shares are as the DFT code divides it among the atoms, and another division would give other shares.", "zero_of_the_shifts": "The blank only adds HfO₂ to HfO₂, which should shift nothing, yet its vacuum step lies 0.26 ± 0.05 V from that of the stack with no layer, for an unknown cause. So the zero of these shifts is unsure by about that much, and those from the blank were mostly more negative than the measured ones.", "threshold_shift_of_all_cells_V": {"mean": -0.481, "standard_error": 0.057, "cells": 124, "mean_from_the_stack_with_no_layer": -0.22}, "r2SCAN": {"vacuum_step_hafnia_less_silica_eV": -1.086, "slab_gap_eV": 0.985, "highest_filled_state_shares": {"O": 0.95, "Si": 0.0, "Hf": 0.05, "Ce": 0.0}, "lowest_empty_state_shares": {"O": 0.04, "Si": 0.0, "Hf": 0.0, "Ce": 0.95}, "threshold_shift_V": -0.532, "largest_force_left_eV_per_angstrom": 0.12, "dopants": {"Ce": {"effective_coordination_number": 5.06, "oxygen_bond_angstrom": 2.234, "share_of_its_oxygens_on_Si": 0.44, "share_of_its_oxygens_on_Hf": 0.56}}, "Si_O_Si_bridges": 38, "oxygens_on_one_Si": 20, "O_O_bonds": 0}, "structure_from_the_learned_potentials": {"cell_angstrom": [10.5, 10.5, 30.0], "elements": "O O O O Si O Si O O O O O Si O O Si Si Si O Si Si O O O Si O Si O O Si O O O Si O O O O O Si Si O O Si O O O O O Si Si O O O O O O Si Si O Si O O O Si Si O O Si O O Si O O Hf Hf O O O O O O O O O Hf Hf O Hf O Hf Hf Hf Hf O O Hf O Hf O O O O O O O O Hf Hf O Hf Hf Hf O O O Hf O O O O O O Hf O Hf O O O O O O Hf Hf O O O Hf O O O O Hf Hf Ce O O O O O O O O Ce O O Ce Ce O Ce Ce O O Ce O Ce O O", "tags": "101100001101111010111001000011101101111100010001011101000000111001010010112112121122211212111222212212111212222211222221211211111212212111122212111111111111111111111111", "positions_angstrom": [[2.485, 6.987, 10.703], [8.443, 6.073, 8.038], [4.846, 9.964, 11.956], [5.11, 6.484, 10.499], [9.724, 2.888, 8.519], [2.887, 0.908, 8.224], [4.263, 3.494, 7.191], [10.034, 6.24, 6.028], [0.852, 9.008, 10.349], [2.522, 8.83, 12.496], [4.219, 4.968, 6.525], [2.699, 1.353, 15.938], [3.616, 1.809, 9.47], [4.158, 8.811, 9.702], [9.088, 3.138, 12.572], [7.697, 0.242, 6.049], [4.068, 8.991, 13.015], [8.454, 5.959, 6.405], [8.7, 4.352, 14.778], [4.074, 2.983, 12.218], [5.127, 9.921, 10.376], [3.634, 6.554, 8.386], [2.22, 6.694, 6.222], [8.39, 6.882, 15.715], [1.938, 1.7, 7.137], [7.77, 4.581, 5.814], [6.352, 8.117, 6.308], [4.83, 7.526, 6.164], [9.268, 6.571, 10.494], [9.399, 3.036, 14.147], [7.8, 0.72, 12.269], [3.028, 2.708, 6.435], [8.92, 8.843, 9.135], [8.801, 5.412, 9.482], [8.655, 2.882, 7.332], [9.174, 1.897, 9.661], [6.69, 9.704, 10.052], [7.976, 0.865, 17.374], [3.177, 2.297, 10.99], [8.73, 10.047, 12.861], [7.491, 9.409, 8.692], [9.236, 10.458, 5.605], [0.541, 7.594, 8.123], [1.525, 8.031, 11.502], [6.641, 9.567, 5.576], [3.904, 3.24, 8.784], [10.012, 4.357, 9.154], [6.114, 5.612, 14.195], [6.643, 8.289, 7.891], [3.835, 7.21, 9.828], [8.931, 5.372, 16.0], [7.595, 4.623, 10.261], [7.672, 0.173, 7.683], [2.879, 8.807, 17.13], [0.144, 10.117, 7.89], [0.609, 8.67, 5.722], [5.844, 3.1, 7.02], [0.024, 8.908, 8.971], [0.727, 7.261, 6.522], [7.322, 1.73, 5.497], [3.962, 2.006, 15.115], [7.999, 6.801, 12.845], [3.858, 4.54, 12.706], [1.306, 0.767, 5.965], [0.179, 10.134, 6.26], [9.227, 7.344, 11.914], [0.671, 2.4, 7.938], [10.209, 10.472, 13.372], [3.73, 6.478, 6.789], [7.495, 7.1, 5.762], [4.925, 0.9, 9.747], [7.357, 3.101, 6.403], [10.101, 5.281, 20.84], [9.987, 8.681, 20.934], [7.291, 7.079, 24.075], [0.982, 3.726, 20.403], [4.98, 7.634, 13.152], [8.439, 1.829, 24.503], [8.146, 4.847, 17.301], [8.765, 3.581, 22.69], [0.095, 1.872, 20.627], [7.413, 8.062, 19.228], [3.188, 5.326, 24.501], [0.791, 3.576, 22.497], [0.752, 8.829, 24.456], [0.694, 10.304, 20.338], [9.208, 1.909, 18.623], [8.44, 8.827, 24.503], [6.117, 3.732, 20.372], [6.039, 3.581, 22.49], [6.878, 7.584, 14.661], [7.248, 0.555, 15.598], [3.512, 5.366, 19.046], [7.291, 3.579, 24.077], [3.194, 8.833, 24.5], [5.998, 8.831, 24.444], [4.63, 8.831, 22.97], [10.328, 3.787, 18.706], [9.882, 8.83, 22.981], [3.193, 1.83, 24.499], [0.572, 9.036, 18.664], [3.51, 3.579, 22.682], [2.217, 7.093, 18.844], [0.187, 1.729, 17.175], [5.001, 3.83, 18.696], [3.515, 7.08, 22.69], [7.872, 3.11, 19.547], [4.63, 1.831, 22.97], [7.294, 0.078, 24.076], [0.749, 1.831, 24.458], [9.882, 1.83, 22.982], [2.044, 3.578, 24.08], [3.394, 8.843, 19.273], [10.338, 9.269, 16.14], [8.763, 7.082, 22.685], [5.994, 5.33, 24.447], [2.044, 7.079, 24.081], [6.041, 7.078, 22.488], [0.793, 7.082, 22.496], [7.266, 5.514, 20.316], [3.514, 0.082, 22.683], [4.808, 5.347, 20.823], [2.673, 5.337, 17.098], [2.048, 0.079, 24.082], [5.128, 7.374, 15.826], [6.006, 7.197, 20.333], [3.844, 3.553, 15.591], [2.131, 5.384, 20.541], [4.915, 2.045, 20.702], [0.746, 5.334, 24.448], [4.78, 8.747, 20.803], [8.436, 5.332, 24.5], [4.627, 5.329, 22.972], [8.811, 5.17, 19.134], [5.998, 1.832, 24.444], [7.787, 9.497, 14.106], [2.411, 3.314, 18.942], [0.788, 7.177, 20.332], [9.933, 6.792, 18.669], [8.766, 0.079, 22.69], [0.792, 0.078, 22.501], [6.041, 0.079, 22.49], [4.617, 9.286, 16.304], [9.878, 5.333, 22.976], [1.269, 7.383, 16.779], [0.319, 7.327, 12.358], [2.062, 8.735, 20.797], [3.886, 1.974, 13.491], [0.054, 5.392, 16.268], [5.339, 1.233, 15.678], [8.707, 1.693, 14.825], [9.289, 0.156, 19.476], [5.659, 3.118, 11.764], [8.919, 8.931, 18.176], [0.456, 2.859, 14.648], [4.757, 10.18, 18.188], [7.729, 2.409, 11.098], [4.066, 1.677, 18.772], [2.32, 6.981, 14.966], [3.949, 5.72, 14.862], [0.559, 0.487, 15.249], [4.687, 7.065, 18.825], [6.704, 9.206, 16.22], [6.044, 5.513, 12.048], [4.013, 9.704, 14.458], [1.41, 3.548, 16.733], [2.537, 0.374, 19.491], [8.879, 8.908, 11.747]]}, "structure_after_r2SCAN": {"cell_angstrom": [10.5, 10.5, 30.0], "elements": "O O O O Si O Si O O O O O Si O O Si Si Si O Si Si O O O Si O Si O O Si O O O Si O O O O O Si Si O O Si O O O O O Si Si O O O O O O Si Si O Si O O O Si Si O O Si O O Si O O Hf Hf O O O O O O O O O Hf Hf O Hf O Hf Hf Hf Hf O O Hf O Hf O O O O O O O O Hf Hf O Hf Hf Hf O O O Hf O O O O O O Hf O Hf O O O O O O Hf Hf O O O Hf O O O O Hf Hf Ce O O O O O O O O Ce O O Ce Ce O Ce Ce O O Ce O Ce O O", "tags": "101100001101111010111001000011101101111100010001011101000000111001010010112112121122211212111222212212111212222211222221211211111212212111122212111111111111111111111111", "positions_angstrom": [[2.418, 6.938, 10.669], [8.443, 6.073, 8.038], [4.81, 9.923, 11.96], [5.041, 6.434, 10.541], [9.724, 2.888, 8.519], [2.887, 0.908, 8.224], [4.263, 3.494, 7.191], [10.034, 6.24, 6.028], [0.827, 8.996, 10.368], [2.509, 8.721, 12.502], [4.219, 4.968, 6.525], [2.429, 1.071, 15.808], [3.598, 1.8, 9.461], [4.131, 8.78, 9.722], [8.904, 3.011, 12.54], [7.697, 0.242, 6.049], [4.06, 8.908, 12.997], [8.454, 5.959, 6.405], [8.427, 4.185, 14.737], [3.998, 2.883, 12.221], [5.101, 9.897, 10.378], [3.634, 6.554, 8.386], [2.22, 6.694, 6.222], [8.155, 6.7, 15.743], [1.938, 1.7, 7.137], [7.77, 4.581, 5.814], [6.352, 8.117, 6.308], [4.83, 7.526, 6.164], [9.158, 6.507, 10.513], [9.131, 2.862, 14.12], [7.602, 0.62, 12.238], [3.028, 2.708, 6.435], [8.919, 8.847, 9.15], [8.751, 5.358, 9.47], [8.655, 2.882, 7.332], [9.186, 1.875, 9.65], [6.664, 9.7, 10.039], [7.758, 0.648, 17.294], [3.11, 2.252, 10.969], [8.518, 9.956, 12.856], [7.491, 9.409, 8.692], [9.236, 10.458, 5.605], [0.541, 7.594, 8.123], [1.472, 7.975, 11.494], [6.641, 9.567, 5.576], [3.904, 3.24, 8.784], [10.012, 4.357, 9.154], [5.942, 5.47, 14.17], [6.643, 8.289, 7.891], [3.794, 7.18, 9.839], [8.634, 5.167, 15.989], [7.538, 4.521, 10.193], [7.672, 0.173, 7.683], [2.594, 8.558, 17.087], [0.144, 10.117, 7.89], [0.609, 8.67, 5.722], [5.844, 3.1, 7.02], [0.024, 8.908, 8.971], [0.727, 7.261, 6.522], [7.322, 1.73, 5.497], [3.707, 1.816, 15.094], [7.935, 6.672, 12.883], [3.761, 4.428, 12.718], [1.306, 0.767, 5.965], [0.179, 10.134, 6.26], [9.135, 7.26, 11.936], [0.671, 2.4, 7.938], [9.994, 10.381, 13.38], [3.73, 6.478, 6.789], [7.495, 7.1, 5.762], [4.902, 0.886, 9.759], [7.357, 3.101, 6.403], [9.729, 5.004, 20.81], [9.623, 8.398, 20.878], [6.898, 6.795, 24.046], [0.628, 3.476, 20.377], [5.009, 7.579, 13.124], [8.046, 1.545, 24.474], [7.806, 4.628, 17.258], [8.372, 3.296, 22.661], [-0.233, 1.61, 20.53], [7.076, 7.721, 19.203], [2.796, 5.041, 24.471], [0.398, 3.292, 22.468], [0.359, 8.544, 24.426], [0.336, 10.033, 20.309], [8.908, 1.665, 18.625], [8.047, 8.543, 24.474], [5.776, 3.46, 20.356], [5.646, 3.297, 22.461], [6.687, 7.462, 14.647], [6.952, 0.408, 15.557], [3.175, 5.105, 19.038], [6.898, 3.295, 24.047], [2.802, 8.548, 24.47], [5.605, 8.546, 24.415], [4.238, 8.547, 22.941], [9.981, 3.56, 18.67], [9.489, 8.545, 22.952], [2.801, 1.545, 24.47], [0.227, 8.84, 18.587], [3.117, 3.295, 22.653], [1.87, 6.853, 18.831], [-0.068, 1.469, 17.188], [4.661, 3.562, 18.675], [3.122, 6.796, 22.661], [7.525, 2.842, 19.504], [4.237, 1.547, 22.94], [6.901, -0.206, 24.047], [0.357, 1.546, 24.429], [9.489, 1.546, 22.953], [1.651, 3.294, 24.051], [3.041, 8.591, 19.264], [10.124, 8.934, 16.049], [8.37, 6.798, 22.656], [5.601, 5.046, 24.418], [1.651, 6.795, 24.052], [5.648, 6.794, 22.459], [0.4, 6.798, 22.467], [6.904, 5.225, 20.303], [3.121, -0.202, 22.654], [4.443, 5.072, 20.789], [2.375, 5.121, 17.075], [1.656, -0.205, 24.052], [4.928, 7.141, 15.824], [5.644, 6.913, 20.312], [3.449, 3.339, 15.604], [1.777, 5.124, 20.52], [4.55, 1.774, 20.661], [0.353, 5.049, 24.419], [4.414, 8.456, 20.77], [8.043, 5.048, 24.47], [4.235, 5.045, 22.943], [8.452, 4.938, 19.105], [5.605, 1.548, 24.414], [7.582, 9.384, 14.1], [2.068, 3.072, 18.898], [0.436, 6.894, 20.327], [9.606, 6.543, 18.646], [8.374, -0.205, 22.661], [0.4, -0.206, 22.472], [5.649, -0.206, 22.461], [4.377, 8.999, 16.336], [9.485, 5.048, 22.946], [0.973, 7.14, 16.747], [0.245, 7.286, 12.332], [1.692, 8.47, 20.771], [3.778, 1.847, 13.469], [-0.24, 5.149, 16.274], [5.091, 1.17, 15.744], [8.39, 1.546, 14.77], [8.899, -0.107, 19.479], [5.582, 3.036, 11.775], [8.58, 8.67, 18.195], [0.168, 2.677, 14.688], [4.46, 9.925, 18.193], [7.625, 2.27, 10.99], [3.722, 1.412, 18.746], [2.128, 6.704, 14.925], [3.749, 5.485, 14.879], [0.279, 0.246, 15.309], [4.356, 6.782, 18.778], [6.471, 9.026, 16.204], [5.992, 5.4, 12.048], [4.006, 9.571, 14.466], [1.112, 3.348, 16.702], [2.197, 0.096, 19.466], [8.716, 8.802, 11.763]]}, "run_times": ["melt and quench of 2 cells with the learned potential PET-MAD, 64 runs (168 atoms): 2,114 to 5,692 s each on 4 vCPUs (AMD EPYC, Intel Xeon).", "r²SCAN relaxation, 128 runs (168 atoms): 595 to 18,327 s each on 16 vCPUs (AMD EPYC, Intel Xeon).", "HSE06 single point, 4 runs (168 atoms): 548 to 1,435 s each on 16 vCPUs (AMD EPYC, Intel Xeon)."]}